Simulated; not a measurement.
{"formula": "HfTiSb", "space_group": "Pnma", "property": "orbital make-up of the electronic states", "method": {"name": "r²SCAN, with Löwdin's projections of the states", "program": "our DFT code", "known_error": "In our tests on 61 crystals, our DFT code and VASP agreed within 0.05 eV on a centre and 1 point on a share nine times in ten, but another choice of orbitals often changes a share by 10 to 60% of itself, and typically moves a centre by 0.1 eV, or by 0.3 for an early metal's d and 0.7 for a metal's p."}, "notes": ["Our DFT code projects the states on free atoms' orbitals, made orthogonal by Löwdin's method, and our own script averages over energy, so counts and shares are approximate.", "A shell's centre is the mean energy of the middle 80% of its filled states, over all its element's atoms, and its marks are the means around their 10% and 90% points. Its count includes its share of the bonds, so a formally empty shell has one too.", "Energies are from the Fermi level, and states are counted down to −17 eV. A shell may have gaps between its marks, so its centre is a mean and needn't be a level. Weight in a distant band can pull a mark far out, and the centre too.", "Densities of states are of both spins, and are converged to about 5%, except beside narrow peaks and in dips. Those at the Fermi level are averaged over about 0.1 eV, so beside a steep edge they take in its tail.", "The rest of the states lies in shells that aren't named, such as most elements' outer s, or in no orbital, as between the atoms. Most metals' empty p shells aren't projected on, so their neighbours' counts and shares take in part of that weight.", "These states are calculated without spin–orbit coupling, which would split Hf 5d and Sb 5p."], "caution": "The crystal's structure or ground state is in some doubt; see the notes after the results.", "structure": {"cell": {"a": 7.215, "b": 3.8, "c": 8.833}, "sites": [["Hf", "4c", 0.0547, 0.25, 0.16], ["Ti", "4c", 0.1284, 0.25, 0.5584], ["Sb", "4c", 0.2501, 0.25, 0.8566]], "relaxed_in": "r²SCAN", "starting_structure": "a calculated one from the Open Quantum Materials Database"}, "values": {"filled_shells": {"Hf 5d": {"electrons_per_atom": 3.3, "centre_eV": -2.21, "lower_mark_eV": -6.5, "upper_mark_eV": -0.6}, "Ti 3d": {"electrons_per_atom": 3.0, "centre_eV": -1.42, "lower_mark_eV": -4.3, "upper_mark_eV": -0.3}, "Sb 5s": {"electrons_per_atom": 1.4, "centre_eV": -10.68, "lower_mark_eV": -11.5, "upper_mark_eV": -8.6}, "Sb 5p": {"electrons_per_atom": 3.7, "centre_eV": -4.08, "lower_mark_eV": -5.8, "upper_mark_eV": -2.4}}, "states_at_the_fermi_level_per_eV_per_atom": 0.55, "mean_states_per_eV_per_atom_in_ranges_from_the_fermi_level": {"−1.5 to 0 eV": 0.94, "−0.3 to 0 eV": 0.5, "0 to 0.3 eV": 0.58, "0 to 1.5 eV": 0.66}, "shares_at_the_fermi_level_percent": {"Ti 3d": 58, "Hf 5d": 33, "Sb 5p": 3, "the rest": 7}, "states_at_the_fermi_level_per_eV_per_atom_of_its_element": {"Hf 5d": 0.54, "Ti 3d": 0.94, "Sb 5s": 0.007, "Sb 5p": 0.045}}, "ground_state": {"method": "r²SCAN", "program": "our DFT code", "energy_above_hull_meV_per_atom": 0, "magnetic_order": "antiferromagnetic"}, "notes_on_the_results": {"notes": ["Within 1.5 eV of the Fermi level the density of states, per eV and atom and averaged over about 0.1 eV, is highest (1.68) at −1.45 eV. It stays above half of that from −1.63 to −0.88 eV, which reaches beyond those 1.5 eV. Within 1.5 eV of the Fermi level it is lowest (0.45) at +0.35 eV.", "The remaining notes are on the crystal's structure and ground state.", "DFT often gives a metal weak moments that the real one lacks, so this one's may not be real.", "In its magnetic order, a distortion shifts atoms by up to 0.02 Å, which is averaged out in the structure that is given."]}, "run_times": {"this_property": ["Our DFT code, r²SCAN single point with density of states (24 atoms, 100 k-points, 648-point k-mesh for the density of states, spin-polarised): 5.5 min on 16 vCPUs (AMD EPYC)."]}}